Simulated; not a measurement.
{"formula": "Ni2VGa", "space_group": "Fm-3m", "property": "relaxed structure and ground state", "method": {"name": "revPBE+D3", "program": "dft", "in_general": "The crystal is relaxed with density functional theory in a plane-wave PAW code, using revPBE+D3, with spin. That is revPBE, a GGA functional, with the D3(BJ) correction for dispersion forces. DFT starts from a learned potential's guess (PET-MAD or PET-OMat) where that lies near the starting structure, and from the starting structure too where the guess goes far. A few collinear magnetic orders are tried wherever a moment survives, and the relaxation keeps the starting symmetry unless such an order lowers it. All this is at 0 K, for perfectly ordered crystals, without zero-point energy, spin–orbit coupling or a Hubbard U."}, "structure": {"cell": {"a": 5.702}, "sites": [["Ni", "8c", 0.25, 0.25, 0.25], ["V", "4a", 0, 0, 0], ["Ga", "4b", 0.5, 0.5, 0.5]], "relaxed_in": "revPBE+D3", "starting_structure": "a measured one from the Crystallography Open Database", "before_relaxation": {"space_group": "Fm-3m", "cell": {"a": 5.806}, "sites": [["Ni", "8c", 0.25, 0.25, 0.25], ["V", "4a", 0, 0, 0], ["Ga", "4b", 0.5, 0.5, 0.5]]}}, "values": {"volume_Å3_per_atom": 11.59, "density_g_per_cm3": 8.53, "formation_energy_eV_per_atom": -0.33, "band_gap_eV": 0.0, "magnetic_order": "none"}, "measured": ["Measured at an unlisted temperature: a = 5.806 Å (Dopovidi Akademii Nauk Ukrains'koi RSR, page 1329, 1962; COD 1522462). The relaxed volume is 5.3% smaller."], "notes_on_the_results": {"notes": ["Relaxed Ni₂VGa: space group Fm-3m, 4 atoms in the primitive cell, 11.59 Å³ per atom, 8.53 g/cm³", "Neighbours: Ni has 4 Ga at 2.47 Å, 4 V at 2.47 Å and 6 Ni at 2.85 Å. V has 8 Ni at 2.47 Å and 6 Ga at 2.85 Å. Ga has 8 Ni at 2.47 Å and 6 V at 2.85 Å.", "Formation energy: −0.330 eV per atom, from ferromagnetic fcc Ni (space group Fm-3m), bcc V (space group Im-3m) and α-Ga (space group Cmce).", "Magnetism: no moments. No lower state came from starting with parallel or opposed spins.", "Band gap (revPBE+D3): none, so it is a metal. The density of states at the Fermi level, averaged over about 0.1 eV, is 0.81 per eV per atom."]}, "run_times": {"this_calculation": ["revPBE+D3 single point, 13 runs: from 5 s (4 atoms, 6×6×6 k-mesh, spin-polarised) to 15 s (8 atoms, 432 k-points, spin-polarised, light settings) on 4 vCPUs (Intel Xeon), summing to 1.9 min.", "revPBE+D3 relaxation, 2 runs (4 atoms): 9 s (9×9×9 k-mesh, 5 steps) and 14 s (17×17×17 k-mesh, 3 steps) on 4 vCPUs (Intel Xeon).", "revPBE+D3 single point with band energies (4 atoms, 1,024 k-points, bands at 145 k-points): 7 s on 4 vCPUs (Intel Xeon).", "s-dftd3, D3 dispersion energies at several volumes (4 atoms): 1 s on 4 vCPUs (Intel Xeon).", "Together these used 9.5 vCPU-minutes."]}}